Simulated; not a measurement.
{"formula": "MnPd2Au", "space_group": "P4/mmm", "property": "plasma frequency and Fermi velocity", "method": {"name": "r²SCAN", "program": "The DFT code and BoltzTraP2 26.3.1", "known_error": "In our tests on 28 metals, its plasma frequencies missed the measured ones by 13% in the median and were mostly too high, most of all in the magnets Fe and FeSn, at 1.7 and 2.6 times the measured."}, "notes": ["BoltzTraP2 interpolated the bands from 729 irreducible k-points. The sums over the Fermi surface are at 300 K, without spin–orbit coupling. The plasma frequency is Drude's, unscreened. All electrons are taken to have one mean free path λ, which isn't calculated. Correlations that make electrons heavier are left out.", "These are the figures of the magnetic order that is given, and can change much with that order.", "The remaining notes are on the crystal's structure and ground state.", "r²SCAN can give a metal moments that are too large, or that the real one lacks, and can choose the wrong order."], "structure": {"cell": {"a": 4.009, "c": 3.852}, "sites": [["Mn", "1a", 0, 0, 0], ["Pd", "2e", 0, 0.5, 0.5], ["Au", "1c", 0.5, 0.5, 0]], "relaxed_in": "r²SCAN", "starting_structure": "a calculated one from the Alexandria database"}, "values": {"plasma_frequency_eV": 5.64, "rms_fermi_velocity_1e5_m_per_s": 7.88, "resistivity_times_mean_free_path_1e-16_ohm_m2": 13.2, "lowest_plasma_frequency_eV": 5.59, "highest_plasma_frequency_eV": 5.75, "resistivity_times_mean_free_path_along_best_axis_1e-16_ohm_m2": 13.1, "resistivity_times_mean_free_path_along_worst_axis_1e-16_ohm_m2": 13.5, "spin_polarisation_of_current_percent": 40}, "ground_state": {"method": "r²SCAN", "program": "dft", "energy_above_hull_meV_per_atom": 0, "magnetic_order": "ferromagnetic"}, "notes_on_the_results": {"notes": ["The plasma frequency is 5.59 eV in the ab plane and 5.75 along c, with a root mean square of 5.64.", "The resistivity times λ is 13.1 × 10⁻¹⁶ Ω m² in the ab plane and 13.5 along c, with a harmonic mean of 13.2.", "The mean plasma frequency is 4.72 eV for the majority spin and 3.09 eV for the minority spin, which add in squares. In these sums the two spins have 0.13 and 0.17 states per eV and atom, with root-mean-square velocities of 9.89 and 5.79 × 10⁵ m/s. With one relaxation time, the current's spin polarisation is 40%, in favour of the majority spin."]}, "run_times": {"this_property": ["r²SCAN single point with band energies, 5 runs (4 atoms, 3,456 k-points, spin-polarised): from 9 s (bands at 120 k-points) to 19 s (bands at 729 k-points) on 16 vCPUs (AMD EPYC), summing to 74 s.", "BoltzTraP2, band interpolation and Boltzmann transport, 3 runs (4 atoms): from 20 s (10 bands, 120 irreducible k-points) to 22 s (13 bands, 729 irreducible k-points) on 4 vCPUs (Intel Xeon), summing to 63 s.", "Together these used 24 vCPU-minutes."]}}